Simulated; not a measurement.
{"material": "amorphous Zr₀.₆Ba₀.₄O₁.₆ on 4H-SiC", "family": "amorphous insulators on GaN and silicon carbide", "design": {"channel": "4H-SiC", "host": "Zr", "guest": "Ba", "share": 0.4, "nitrogen": 0}, "what": "one cell of amorphous Zr₀.₆Ba₀.₄O₁.₆", "formula": "Ba15Zr22O59", "method": "Quenched from the melt with the learned potential PET-MAD, which also gave the vibrations, and relaxed with its cell in r²SCAN (our DFT code). The gap with vibrations is from one snapshot, so its difference from the gap at rest is noisy. A gap is at Γ. It passes over one filled level for every 20 anions, and up to as many empty ones that are spread over fewer than ten atoms. The optical permittivity is from r²SCAN in VASP.", "check_against_measurements": {"summary": "Barriers for holes were compared with 18 photoemission values from three groups, mostly of simple oxides on GaN. A change of insulator within one group's values was 0.63 eV off, against 1.03 eV for predicting no change, but among the metal oxides alone it was hardly better than predicting no change. Barriers for electrons failed the same check (1.6 eV off, no better than no change), and oxynitrides, the interface's own dipole and the other properties are unchecked.", "properties": {"barrier for holes": {"bar": "missed, with an error in a change of 0.63 eV, where 0.5 was allowed and predicting no change gives 1.03", "least_change_taken_as_resolved": "0.65 eV"}}, "failed": {"barrier for electrons": "an error in a change of 1.63 eV, against a bar of 0.50 and 1.60 for predicting no change"}}, "known_limit": "Against 12 measured cases on GaN and SiC, ten of this method's conduction edges were within about 0.8 eV, as often high as low. MgO's was about 3 eV too low, and that of an oxide of Al and Ti 1.5 eV too high. So a change in the barrier for electrons between insulators was no better than predicting none.", "caveats": ["By our own rule, a cell is partly crystallised if its cations' strongest Bragg peak is over half a perfect crystal's. Glassy ones have 0.15 to 0.4 of it, and some lie between.", "The hybrid's gaps of these glasses can miss those of real films by about 2 eV either way. Silica's is 9.9 eV against a measured 8.9 (Afanas'ev and Stesmans, 2000), and MgO's barriers on GaN are 2.3 eV for holes and 0.1 for electrons, against a measured 1.2 and 2.8 (Supardan and colleagues, 2019)."], "quench_ps": 13.8, "partly_crystallised": false, "density_g_cm3": 5.022, "optical_permittivity_zz": 3.681, "gap_ev": {"r2scan": 4.027, "hse06": 4.992, "dielectric_dependent_pbe0": 5.922, "dielectric_dependent_pbe0_with_vibrations": 5.864}, "cations": {"Ba": {"anions_around": 6.333, "median_bond_angstrom": 2.735}, "Zr": {"anions_around": 5.773, "median_bond_angstrom": 2.092}}, "largest_force_left_ev_angstrom": 0.062, "structure_from_learned_potential": {"lattice_angstrom": [[11.819, 0.0, 0.0], [0.0, 11.819, 0.0], [0.0, 0.0, 11.819]], "sites_fractional": [["O", 0.1418, 0.2045, 0.0539], ["Ba", 0.0494, 0.707, 0.7422], ["O", 0.257, 0.06, 0.2429], ["O", 0.8261, 0.5583, 0.0891], ["Zr", 0.4638, 0.0082, 0.9732], ["O", 0.869, 0.6915, 0.2869], ["O", 0.3468, 0.8934, 0.0217], ["Zr", 0.7407, 0.5634, 0.255], ["O", 0.7464, 0.4119, 0.9296], ["O", 0.6251, 0.6644, 0.1332], ["O", 0.0457, 0.741, 0.5256], ["O", 0.5728, 0.972, 0.1028], ["O", 0.5068, 0.516, 0.9685], ["Zr", 0.6364, 0.7749, 0.7602], ["Ba", 0.5657, 0.8128, 0.4739], ["Ba", 0.7651, 0.089, 0.0309], ["O", 0.7888, 0.869, 0.4594], ["O", 0.4171, 0.293, 0.5219], ["Zr", 0.3038, 0.9872, 0.398], ["Zr", 0.885, 0.4004, 0.0334], ["O", 0.4567, 0.7634, 0.7555], ["O", 0.6586, 0.6204, 0.3892], ["Zr", 0.731, 0.2873, 0.2776], ["Zr", 0.2629, 0.8589, 0.169], ["Zr", 0.6166, 0.0608, 0.7584], ["O", 0.249, 0.6944, 0.1554], ["O", 0.2339, 0.039, 0.6924], ["O", 0.5426, 0.192, 0.6762], ["O", 0.9429, 0.182, 0.5464], ["O", 0.5975, 0.9189, 0.6665], ["O", 0.6461, 0.3, 0.4336], ["O", 0.1572, 0.2634, 0.6275], ["Zr", 0.0508, 0.887, 0.4482], ["Ba", 0.1509, 0.998, 0.9179], ["O", 0.6378, 0.6551, 0.6418], ["Zr", 0.8086, 0.8461, 0.2934], ["O", 0.8219, 0.4351, 0.3319], ["O", 0.2228, 0.5871, 0.6788], ["Zr", 0.2827, 0.2239, 0.1666], ["Zr", 0.6553, 0.8201, 0.0606], ["O", 0.3491, 0.8766, 0.5344], ["O", 0.1464, 0.0334, 0.4679], ["O", 0.4115, 0.901, 0.2868], ["O", 0.1897, 0.8499, 0.3505], ["Zr", 0.0902, 0.1084, 0.6225], ["Zr", 0.5528, 0.02, 0.2715], ["O", 0.5856, 0.1357, 0.916], ["O", 0.1859, 0.4449, 0.4872], ["Zr", 0.3159, 0.3559, 0.4029], ["Ba", 0.4081, 0.543, 0.1768], ["Zr", 0.8263, 0.0637, 0.4808], ["O", 0.844, 0.1721, 0.3446], ["O", 0.3837, 0.1397, 0.0458], ["Zr", 0.1457, 0.4378, 0.6587], ["O", 0.4451, 0.0885, 0.408], ["Ba", 0.5281, 0.3041, 0.0378], ["Zr", 0.3484, 0.8934, 0.7075], ["O", 0.2072, 0.3957, 0.8231], ["Ba", 0.8333, 0.6578, 0.5402], ["O", 0.974, 0.3154, 0.9169], ["Ba", 0.0011, 0.345, 0.4169], ["Ba", 0.2487, 0.66, 0.4702], ["O", 0.1119, 0.9018, 0.1147], ["O", 0.0067, 0.093, 0.7689], ["Zr", 0.6662, 0.5531, 0.9947], ["Ba", 0.5596, 0.4834, 0.5241], ["O", 0.3889, 0.5092, 0.3925], ["Ba", 0.3443, 0.2222, 0.7409], ["Ba", 0.3391, 0.6277, 0.8619], ["Ba", 0.8631, 0.2777, 0.7371], ["O", 0.9849, 0.4739, 0.6527], ["O", 0.6094, 0.9004, 0.9066], ["O", 0.9613, 0.9654, 0.5851], ["O", 0.8088, 0.8051, 0.7172], ["Ba", 0.0116, 0.7004, 0.1034], ["O", 0.9824, 0.8738, 0.8685], ["O", 0.0462, 0.478, 0.0514], ["Zr", 0.8942, 0.9511, 0.7554], ["O", 0.8067, 0.8696, 0.1072], ["O", 0.3999, 0.3112, 0.2551], ["O", 0.2275, 0.8164, 0.7888], ["O", 0.1824, 0.2774, 0.3058], ["Ba", 0.0365, 0.1029, 0.218], ["O", 0.7797, 0.0586, 0.8187], ["O", 0.9435, 0.9488, 0.33], ["O", 0.6241, 0.1687, 0.2052], ["O", 0.6552, 0.0496, 0.407], ["Zr", 0.5648, 0.1754, 0.5066], ["O", 0.4312, 0.017, 0.8025], ["O", 0.6512, 0.429, 0.1803], ["Zr", 0.1409, 0.3586, 0.9755], ["O", 0.6872, 0.7001, 0.9173], ["O", 0.7225, 0.1157, 0.6025], ["O", 0.6431, 0.8665, 0.267], ["O", 0.8474, 0.2733, 0.1367], ["O", 0.2889, 0.3746, 0.0637]]}, "structure_after_r2scan": {"lattice_angstrom": [[11.957, 0.03, -0.008], [0.03, 11.711, -0.024], [-0.008, -0.024, 11.831]], "sites_fractional": [["O", 0.1427, 0.2022, 0.054], ["Ba", 0.0526, 0.7078, 0.7371], ["O", 0.2548, 0.0592, 0.2425], ["O", 0.8245, 0.5599, 0.0906], ["Zr", 0.4648, 0.0093, 0.9722], ["O", 0.8677, 0.6911, 0.2877], ["O", 0.3472, 0.8944, 0.0176], ["Zr", 0.7414, 0.5636, 0.2567], ["O", 0.7478, 0.4108, 0.932], ["O", 0.6263, 0.6658, 0.1351], ["O", 0.0494, 0.7357, 0.5207], ["O", 0.5722, 0.9728, 0.1018], ["O", 0.5072, 0.5176, 0.9719], ["Zr", 0.6344, 0.7748, 0.7613], ["Ba", 0.5672, 0.8161, 0.4719], ["Ba", 0.7636, 0.0917, 0.0314], ["O", 0.7897, 0.8752, 0.4583], ["O", 0.4175, 0.2941, 0.5206], ["Zr", 0.3042, 0.9853, 0.3953], ["Zr", 0.8851, 0.4006, 0.0353], ["O", 0.4565, 0.7625, 0.7592], ["O", 0.6599, 0.6231, 0.39], ["Zr", 0.7329, 0.2869, 0.2801], ["Zr", 0.2634, 0.8603, 0.1648], ["Zr", 0.6183, 0.0613, 0.7593], ["O", 0.2515, 0.6959, 0.1394], ["O", 0.234, 0.0379, 0.6907], ["O", 0.5412, 0.1898, 0.6756], ["O", 0.9424, 0.1774, 0.5466], ["O", 0.593, 0.9193, 0.6668], ["O", 0.646, 0.3008, 0.4352], ["O", 0.155, 0.2604, 0.6213], ["Zr", 0.0537, 0.8832, 0.4439], ["Ba", 0.1527, 0.9997, 0.9148], ["O", 0.6382, 0.6559, 0.6415], ["Zr", 0.8089, 0.8468, 0.292], ["O", 0.8215, 0.4351, 0.3353], ["O", 0.2244, 0.5826, 0.6865], ["Zr", 0.2802, 0.224, 0.1668], ["Zr", 0.6559, 0.8208, 0.0609], ["O", 0.3523, 0.8765, 0.5338], ["O", 0.1473, 0.0304, 0.4652], ["O", 0.4112, 0.9008, 0.2825], ["O", 0.1937, 0.8452, 0.3477], ["Zr", 0.0904, 0.1039, 0.6202], ["Zr", 0.5516, 0.0219, 0.2707], ["O", 0.5848, 0.1382, 0.9156], ["O", 0.1872, 0.4462, 0.4892], ["Zr", 0.3149, 0.3569, 0.4027], ["Ba", 0.4053, 0.543, 0.1776], ["Zr", 0.8233, 0.0618, 0.4831], ["O", 0.8416, 0.1672, 0.3457], ["O", 0.3862, 0.1388, 0.0521], ["Zr", 0.1451, 0.4355, 0.6595], ["O", 0.4428, 0.0886, 0.4066], ["Ba", 0.5258, 0.3042, 0.0419], ["Zr", 0.3517, 0.8941, 0.7065], ["O", 0.2016, 0.3864, 0.8225], ["Ba", 0.8321, 0.6613, 0.5404], ["O", 0.9724, 0.3109, 0.9216], ["Ba", 0.0021, 0.3448, 0.4218], ["Ba", 0.2544, 0.6613, 0.4793], ["O", 0.1137, 0.905, 0.1114], ["O", 0.0075, 0.0921, 0.7676], ["Zr", 0.6654, 0.5516, 0.9977], ["Ba", 0.5583, 0.4854, 0.5233], ["O", 0.3874, 0.5113, 0.3925], ["Ba", 0.3433, 0.2217, 0.7368], ["Ba", 0.3355, 0.6381, 0.8756], ["Ba", 0.8665, 0.2741, 0.7398], ["O", 0.9863, 0.4735, 0.6521], ["O", 0.6091, 0.9028, 0.9058], ["O", 0.9663, 0.9576, 0.5862], ["O", 0.8049, 0.8074, 0.7188], ["Ba", 0.0057, 0.7087, 0.0958], ["O", 0.9833, 0.8716, 0.8692], ["O", 0.043, 0.4822, 0.047], ["Zr", 0.8958, 0.9501, 0.7562], ["O", 0.8068, 0.8693, 0.1068], ["O", 0.3974, 0.3127, 0.2545], ["O", 0.2302, 0.8177, 0.7852], ["O", 0.1829, 0.2789, 0.3073], ["Ba", 0.0357, 0.1036, 0.2184], ["O", 0.7813, 0.0588, 0.8195], ["O", 0.9491, 0.9403, 0.3237], ["O", 0.6256, 0.1696, 0.2057], ["O", 0.6513, 0.0511, 0.4091], ["Zr", 0.5623, 0.1762, 0.5062], ["O", 0.4298, 0.0192, 0.8027], ["O", 0.6532, 0.429, 0.1815], ["Zr", 0.1383, 0.3583, 0.9763], ["O", 0.685, 0.6991, 0.9184], ["O", 0.724, 0.1153, 0.606], ["O", 0.645, 0.8707, 0.2661], ["O", 0.849, 0.2734, 0.1409], ["O", 0.2843, 0.3761, 0.0641]]}, "run_times": ["r²SCAN and HSE06 on the channel's crystal in our DFT code (8 atoms): 8 s on 16 vCPUs (Intel Xeon).", "melt, quench and vibrations of the glass with PET-MAD, 6 runs (96 atoms): 1,383 to 2,391 s each on 4 vCPUs (AMD EPYC).", "r²SCAN relaxation of the glass in our DFT code, 6 runs (96 atoms): 155 to 1,213 s each on 16 vCPUs (Intel Xeon).", "levels of the glass in our DFT code, once with HSE06 and twice with dielectric-dependent PBE0, 6 runs (96 atoms): 317 to 532 s each on 16 vCPUs (Intel Xeon).", "melt and quench of the insulator on the channel with PET-MAD, 10 runs (271 atoms): 1,001 to 1,258 s each on 16 vCPUs (Intel Xeon).", "r²SCAN relaxation of the stack in our DFT code, 10 runs (367 atoms): 200 to 498 s each on 16 vCPUs (Intel Xeon)."]}